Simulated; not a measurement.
{"formula": "BaInBi2", "space_group": "P4/mmm", "property": "Bader charges", "method": {"name": "r²SCAN+rVV10, with Bader's analysis of the density", "program": "our DFT code", "known_error": "In our tests on over 100 crystals, our DFT code's and VASP's mean charges of an element differed by 0.01 e in the median, and by about 0.3 e at most, in perchlorates, where our DFT code's match a calculation with all the electrons."}, "notes": ["A Bader charge is not an oxidation state: in a salt it's usually smaller, and in an alloy it also counts how the atoms share the space.", "Our own script averages the atoms' charges, and gives any maximum of the density on a bond between two like atoms of a non-metal or metalloid to those atoms.", "Electrons between the atoms, as in an electride, count as an atom's unless the density has a maximum there.", "The values leave out spin–orbit coupling."], "caution": "The crystal's structure or ground state is in some doubt; see the notes after the results.", "values": {"mean_charges_e": {"Ba": 1.15, "In": -0.01, "Bi": -0.57}, "mean_basin_volumes_Å3": {"Ba": 26.5, "In": 29.7, "Bi": 37.1}}, "structure": {"cell": {"a": 5.066, "c": 5.078}, "sites": [["Ba", "1a", 0, 0, 0], ["In", "1c", 0.5, 0.5, 0], ["Bi", "2e", 0, 0.5, 0.5]], "relaxed_in": "r²SCAN+rVV10", "starting_structure": "a calculated one from the Alexandria database"}, "ground_state": {"method": "r²SCAN+rVV10", "program": "our DFT code", "energy_above_hull_meV_per_atom": 88, "magnetic_order": "none"}, "notes_on_the_results": {"notes": ["The remaining notes are on the crystal's structure and ground state.", "Another structure of this formula, one from Alexandria in space group C2/c, lies 46 meV per atom below the crystal."]}, "run_times": {"this_property": ["Our DFT code, r²SCAN+rVV10 single point with Bader charges (4 atoms, 1,600 k-points): 34 s on 4 vCPUs (Intel Xeon)."]}}